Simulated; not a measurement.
{"formula": "AgSc(SO4)2", "space_group": "C2/m", "property": "Seebeck coefficient against doping and temperature", "of": {"carriers": "holes"}, "method": {"name": "Boltzmann equation at a constant relaxation time, on r²SCAN's bands with spin–orbit coupling", "program": "The DFT code and BoltzTraP2 26.3.1", "known_error": "In our only tests with gaps over 1 eV in r²SCAN, on three oxides and TiCoSb, whose gaps reach 2.2 eV, it fell short of all 14 measured coefficients, typically by a third."}, "notes": ["BoltzTraP2 interpolated the bands from 195 k-points that symmetry leaves distinct, and misses further points near the edges by about 1 meV.", "Each mass is that of one parabolic band with as many holes and the same conductivity or Seebeck coefficient.", "The values without an axis are for grains of all orientations side by side. In so low a symmetry the axes are the conductivity's principal ones, which are found anew at each doping and temperature.", "While one sign of carrier conducts, the coefficient depends on how the relaxation time changes with energy, and not on its length. The second set of values has scattering in proportion to the density of states, which in doped crystals missed measurements by more, nearly always falling short, and sometimes had the wrong sign.", "The highest power factor is sought among the dopings of 10¹⁷ to 10²¹ per cm³ that give the coefficient the carriers' own sign, and leave the Fermi level within 0.5 eV of the gap.", "Doping only moves the Fermi level in the static crystal's bands, which is crude at 10²¹ per cm³. Phonon drag and polarons are left out, and whether the crystal can be so doped or so heated isn't calculated.", "The remaining notes are on the crystal's structure and ground state.", "r²SCAN puts Cu's and Ag's filled d levels too high, so such a compound's gap is typically 0.8 to 1.5 eV too narrow, and can close."], "caution": "Some of these results are doubtful; see the notes after them.", "values": {"net_doping_per_cm3": [1e+18, 1e+19, 1e+20, 1e+21], "seebeck_coefficient_microvolt_per_K": {"300 K": [754, 555, 357, 158], "600 K": [787, 588, 389, 186], "900 K": [798, 599, 400, 196]}, "seebeck_coefficient_with_scattering_by_density_of_states_microvolt_per_K": {"300 K": [723, 525, 328, 135], "600 K": [774, 575, 377, 176], "900 K": [792, 593, 394, 192]}, "seebeck_coefficient_by_axis_microvolt_per_K": {"best conducting": {"300 K": [746, 548, 349, 149], "600 K": [776, 578, 379, 175], "900 K": [788, 589, 390, 186]}, "second": {"300 K": [749, 550, 352, 184], "600 K": [809, 611, 412, 209], "900 K": [816, 617, 418, 215]}, "third": {"300 K": [782, 583, 384, 154], "600 K": [786, 588, 389, 187], "900 K": [798, 600, 401, 197]}}, "conductivity_over_relaxation_time_1e18_per_ohm_m_s": {"300 K": [0.0044, 0.044, 0.44, 3.9], "600 K": [0.0027, 0.027, 0.27, 2.4], "900 K": [0.0019, 0.019, 0.19, 1.7]}, "conductivity_over_relaxation_time_by_axis_1e18_per_ohm_m_s": {"best conducting": {"300 K": [0.0076, 0.076, 0.75, 6.6], "600 K": [0.0043, 0.043, 0.43, 3.8], "900 K": [0.0029, 0.029, 0.28, 2.6]}, "second": {"300 K": [0.003, 0.03, 0.29, 2.6], "600 K": [0.002, 0.02, 0.2, 1.9], "900 K": [0.0015, 0.015, 0.15, 1.4]}, "third": {"300 K": [0.0027, 0.027, 0.27, 2.6], "600 K": [0.0018, 0.018, 0.18, 1.6], "900 K": [0.0012, 0.012, 0.12, 1.1]}}, "fermi_level_below_the_valence_band_top_eV": {"300 K": [-0.18, -0.12, -0.06, 0.01], "600 K": [-0.4, -0.28, -0.16, -0.04], "900 K": [-0.64, -0.46, -0.28, -0.09]}, "conductivity_mass_in_electron_masses": {"300 K": [6.4, 6.4, 6.4, 7.2], "600 K": [10, 10, 10, 12], "900 K": [15, 15, 15, 17]}, "seebeck_mass_in_electron_masses": {"300 K": [7.5, 7.5, 7.4, 6.6], "600 K": [4.8, 4.8, 4.8, 4.3], "900 K": [3.5, 3.5, 3.5, 3.1]}, "highest_power_factor_over_relaxation_time_1e10_W_per_m_K2_s": {"300 K": 10, "600 K": 8.5, "900 K": 6.6}, "doping_at_that_power_factor_per_cm3": {"300 K": 7e+20, "600 K": 9e+20, "900 K": 9e+20}, "seebeck_coefficient_at_that_power_factor_microvolt_per_K": {"300 K": 188, "600 K": 200, "900 K": 203}, "gap_of_these_bands_eV": 3.58}, "structure": {"cell": {"a": 8.398, "b": 5.345, "c": 7.347, "beta": 92.75}, "sites": [["Ag", "2a", 0, 0, 0], ["Sc", "2c", 0, 0, 0.5], ["S", "4i", 0.3458, 0, 0.2738], ["O", "4i", 0.2309, 0, 0.4206], ["O", "4i", 0.2692, 0, 0.0933], ["O", "8j", 0.0507, 0.2745, 0.7004]], "relaxed_in": "r²SCAN", "starting_structure": "a calculated one from the Alexandria database"}, "ground_state": {"method": "r²SCAN", "program": "dft", "energy_above_hull_meV_per_atom": 15, "magnetic_order": "none"}, "notes_on_the_results": {"notes": ["The holes are so heavy that they may hop rather than move in bands, which the calculation assumes.", "The bands have a gap of 3.58 eV, against a gap of 3.62 eV without spin–orbit coupling.", "Within 0.3 eV of their top, the valence bands have maxima at the zone-boundary point k = (1, 0, −0.5) (one valley). Here k is in the reciprocal axes of the conventional cell. Valleys with a barrier of under 15 meV between them count as one."]}, "run_times": {"this_property": ["r²SCAN+SOC single point with band energies, 2 runs (12 atoms, 63 k-points): 16 s (bands at 72 k-points) and 24 s (bands at 159 k-points) on 16 vCPUs (AMD EPYC).", "BoltzTraP2, band interpolation and Boltzmann transport (12 atoms, 8 bands, 195 irreducible k-points): 6 s on 4 vCPUs (Intel Xeon).", "BoltzTraP2, band interpolation and search for valleys (12 atoms, 8 bands, 195 irreducible k-points): 2 s on 4 vCPUs (Intel Xeon).", "Together these used 11 vCPU-minutes."]}}